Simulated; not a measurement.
{"formula": "TaNb5W2", "space_group": "I4/mmm", "property": "optical response and colour of a metal", "method": {"name": "r²SCAN", "program": "dft", "known_error": "In our tests on 21 metals, its reflectance near 633 nm missed the measured one by 4 percentage points in the median, but by 19 to 28 in copper, TiN and AuAl₂, and in an earlier test by 38 in VN."}, "notes": ["The spectrum is that of independent particles, without local fields or spin–orbit coupling. The free electrons' damping isn't calculated, but taken as 0.1 eV. The transitions between bands are smeared by 0.1 eV, and their lifetimes, which would smooth peaks and dips, are left out.", "A reflectance is a flat surface's at normal incidence, and the colour is that of its mirror reflection in daylight. They and ε are means over polarisations. The film is free-standing and has that mean ε, and the sunlight is AM1.5G. The sphere is far smaller than the wavelength, and a value for a range is a mean over photon energy.", "The lowest plasmon is taken as the first energy at which ε₁ rises through zero with an ε₂ under 2, or under 5 if that zero is sharp. The strongest peak of energy loss can lie far higher. Over 8 eV ε₁ often grazes zero, so the plasmon can be many eV wide, and another zero could have counted. Its energy hasn't been tested against measurement."], "values": {"unscreened_plasma_energy_of_free_electrons_eV": 7.68, "least_unscreened_plasma_energy_over_polarisations_eV": 7.14, "polarisation_of_plasmon_and_onset": "across c", "lowest_plasmon_eV": 11.66, "interband_onset_eV": null, "reflectance_percent": {"450 nm": 55, "550 nm": 55, "633 nm": 56, "650 nm": 57}, "permittivity_at_633_nm": {"ε1": -1.5, "ε2": 22}, "interband_ε2": {"0.5 eV": 35, "0.75 eV": 29, "1 eV": 15, "1.25 eV": 14, "1.5 eV": 17, "2 eV": 21, "3 eV": 20, "5 eV": 24}, "plasmonic_quality_−ε1/ε2_at_633_nm": 0.07, "colour_CIELAB": {"L*": 79, "a*": 1, "b*": 1, "C*": 1}, "sunlight_absorbed_by_an_opaque_piece_percent": 33, "daylight_through_a_10_nm_film_percent": 20, "width_of_hyperbolic_range_eV": 0.0, "absorption_of_a_small_sphere_in_water_um2_per_um3": {"400 to 700 nm": 12, "700 to 1350 nm": 4.9}, "mean_interband_ε2_from_800_to_2500_nm": 20}, "structure": {"cell": {"a": 4.604, "c": 13.138}, "sites": [["Ta", "2a", 0, 0, 0], ["Nb", "2b", 0, 0, 0.5], ["Nb", "8g", 0, 0.5, 0.129], ["W", "4e", 0, 0, 0.2488]], "relaxed_in": "r²SCAN", "starting_structure": "a calculated one from the Alexandria database"}, "ground_state": {"method": "r²SCAN", "program": "dft", "energy_above_hull_meV_per_atom": 31, "magnetic_order": "none"}, "notes_on_the_results": {"notes": ["The free electrons' plasma energy is 7.68 eV (7.9 across c and 7.1 along c). The plasmon is given for light polarised across c, where the crystal conducts best. That polarisation's ε₁ first rises through zero at 2.39 eV, but with an ε₂ of 21 that is too damped to count as a plasmon. The lowest zero that is sharp, or has little loss, is the plasmon at 11.66 eV.", "Up to 8 eV, the mean ε₂ of the transitions between bands has local peaks of 21 at 2.8 eV and 24 at 5.0 eV. For light polarised across c, the ε₂ of the transitions between bands is already over 1 at 0.3 eV, the lowest energy that is looked at, so no onset is given. A clear window, in which it stays under 1 just above the plasmon, is looked for only where the plasmon lies under 5 eV.", "Between 0.5 and 5 eV, a small sphere of it in water absorbs with its most prominent peak at 3.86 eV, where its cross-section for each volume is 28 μm² per μm³ and ε is 0.52 + 13i for the polarisation that absorbs most. The sphere's plasmon needs ε₁ near −3.5 and a small ε₂.", "From 1.97 eV to 2.14 eV, ε₁ is negative for one polarisation and positive for another, and that is the widest of several such stretches. But to count as hyperbolic it has to be larger in size than ε₂ in both, and no such range is 0.05 eV wide. Within that stretch it comes nearest at 2.06 eV, where ε is −1.7 + 21i across c and 0.29 + 23i along c."]}, "run_times": {"this_property": ["r²SCAN single point with independent-particle optics (8 atoms, 512 k-points, 138 bands, k·p interpolation between the k-points): 1.9 min on 4 vCPUs (AMD EPYC)."]}}